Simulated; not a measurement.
{"formula": "K6FeBr8", "space_group": "I4/mmm", "property": "refractive index and optical absorption", "method": {"name": "r²SCAN+U+rVV10 by independent particles, moved to HSE06's gap, without excitons, local fields, phonons or spin–orbit coupling", "program": "dft", "known_error": "We have no test on magnets, and in our tests on 54 other crystals with direct gaps over 1.2 eV, it missed the refractive index measured below the gap by 3% on average."}, "notes": ["In a magnet one shift for all transitions is crude, and those within an ion's own shell, which colour many such crystals, are missing.", "The onsets share the error of HSE06's gap. In our tests on 44 magnetic insulators of 3d metals, HSE06 missed the measured gap, mostly an edge of absorption, by 0.7 eV on average, and was usually too wide.", "Coordinates of k are in the reciprocal axes of the conventional cell.", "The remaining notes are on the crystal's structure and ground state.", "In our tests on five chlorides and bromides, the gap in r²SCAN with a U was up to 1.5 eV too narrow.", "r²SCAN+U+rVV10 can choose the wrong magnetic order, or give one to a crystal that really has none.", "With a U, an order of the d orbitals can distort a crystal far more than it really does."], "caution": "Some of these results are doubtful; see the notes after them.", "structure": {"cell": {"a": 9.111, "c": 12.896}, "sites": [["K", "4c", 0, 0.5, 0], ["K", "8f", 0.25, 0.25, 0.25], ["Fe", "2a", 0, 0, 0], ["Br", "4d", 0, 0.5, 0.25], ["Br", "4e", 0, 0, 0.2114], ["Br", "8h", 0.2086, 0.2086, 0]], "relaxed_in": "r²SCAN+U+rVV10 (U = 2.5 eV on Fe)", "starting_structure": "a calculated one, made by putting other elements into a structure from the Materials Project or the Crystallography Open Database and relaxing it with the learned potential PET-OMat"}, "values": {"refractive_index_at_long_wavelengths": 1.63, "electronic_permittivity": 2.67, "refractive_index_at_589_nm": 1.66, "abbe_number": 34, "onset_of_direct_absorption_at_1_per_μm_eV": 4.69, "onset_above_band_gap_eV": 0.84, "onset_of_direct_absorption_at_10_per_μm_eV": 5.07, "direct_absorption_at_589_nm_per_μm": 0, "efficiency_of_an_ideal_solar_cell_0.5_μm_thick_by_direct_absorption_percent": 0.0}, "ground_state": {"method": "r²SCAN+U+rVV10", "program": "dft", "energy_above_hull_meV_per_atom": 30, "magnetic_order": "ferromagnetic", "kind_of_order_is_decided_in_this_method": false}, "notes_on_the_results": {"notes": ["Every transition is moved up by 0.66 eV, which makes the least direct gap 3.85 eV, as in HSE06. That is also its band gap.", "The transition across r²SCAN+U+rVV10's least direct gap, at the zone-boundary point k = (0, 0, 1), is forbidden or nearly so: its Kane energy 2|p|²/m is under 0.01 eV. The first transition at that point whose mean Kane energy is 1 eV or more lies 2.85 eV higher.", "Direct absorption that is under 1 per μm, but can still matter in a thick piece, begins at the least direct gap of 3.85 eV.", "Some polarisation reaches 1 per μm at 4.68 eV, and at 4.79 eV all of them do, a spread of 0.11 eV. By axis, it is first reached at 4.70 eV across c and 4.68 eV along c. In between, the strongest absorption falls back to 1.8 per μm, at 4.76 eV.", "Up to 11 eV, the mean ε₂, smoothed by 0.1 eV, has 5 peaks, of which the lowest in energy and the most prominent are 0.63 at 5.3 eV, 1.5 at 6.6 eV, 4.0 at 9.0 eV and 3.9 at 10.8 eV.", "The order of its spins splits polarisations that the given structure makes alike, so the spread of the onsets is unsure, and the birefringence may owe something to that order.", "The remaining notes are on the crystal's structure and ground state.", "The crystal's structure is within 0.1 Å of space group Fm-3m.", "The crystal's relaxation began in space group Fm-3m with 15 atoms in the primitive cell, and didn't keep that symmetry.", "The magnetic order is undecided, since the lowest states are too close to rank with confidence. The spins lie 9.1 Å or more apart and hardly couple, so they would be paramagnetic at all but the lowest temperatures.", "The gap depends on the order: in r²SCAN+U+rVV10 and on the same k-points, another state, with opposed spins and no net moment, has a gap that is 0.05 eV wider."]}, "run_times": {"this_property": ["HSE06 single point with band energies (15 atoms, 2×2×2 k-mesh, bands at 1 k-point, spin-polarised): 33 s on 16 vCPUs (Intel Xeon).", "r²SCAN+U+rVV10 single point with independent-particle optics (15 atoms, 4×4×4 k-mesh, 161 bands, k·p interpolation between the k-points, spin-polarised): 75 s on 16 vCPUs (Intel Xeon).", "r²SCAN+U+rVV10 single point with independent-particle optics (15 atoms, 4×4×4 k-mesh, 1 k-point for the optics, 42 empty bands, spin-polarised): 29 s on 16 vCPUs (AMD EPYC).", "Together these used 37 vCPU-minutes."]}}